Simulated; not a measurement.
{"formula": "CeAc2CrO6", "space_group": "Fm-3m", "property": "electric field gradients and quadrupole couplings", "method": {"name": "r²SCAN+U (U = 1 eV on Ce and 1 eV on Cr)", "program": "dft", "known_error": "In our tests on 74 crystals, none a known magnet or with a U, 83 quadrupole couplings lay typically 10% from the measured ones, but small ones can be far off, and in four salts with nearly degenerate d orbitals Fe's Mössbauer splittings were mostly 1.6 to 3 times too large."}, "notes": ["The gradients are for atoms at rest. Vzz is the tensor's principal value of largest size. A coupling is the size of eQVzz/h, for the isotope's tabulated quadrupole moment Q (Stone, IAEA, INDC(NDS)-0833, 2021).", "Spin–orbit coupling is left out, which can move the gradients at and beside Ce. In our tests it moved some heavy elements' by next to nothing, and Bi's in Bi₂Se₃ by over half.", "We haven't compared a gradient at Ac with measurement, so the known error doesn't cover it.", "The gradients are those of the magnetic state, whose order, uneven filling of the orbitals or slight distortion can give a site a gradient or an asymmetry that the structure's symmetry forbids. Where it makes a site's atoms differ, the largest is given. An NQR line leaves out the hyperfine field of that order, which would split it.", "The remaining notes are on the crystal's structure and ground state.", "r²SCAN+U can choose the wrong magnetic order, or give one to a crystal that really has none."], "caution": "Some of these results are doubtful; see the notes after them.", "values": {"sites": {"Ce": {"Vzz_1e21_V_per_m2": null}, "Cr": {"Vzz_1e21_V_per_m2": 0.01}, "Ac": {"Vzz_1e21_V_per_m2": 0.02}, "O": {"Vzz_1e21_V_per_m2": -2.3, "asymmetry": 0.02, "Vzz_axis": "along ⟨100⟩ (towards a neighbouring Cr)", "isotope": "17O", "quadrupole_coupling_size_MHz": 1.42, "highest_NQR_line_MHz": 0.427}}}, "structure": {"cell": {"a": 8.399}, "sites": [["Ce", "4a", 0, 0, 0], ["Cr", "4b", 0.5, 0.5, 0.5], ["Ac", "8c", 0.25, 0.25, 0.25], ["O", "24e", 0.2681, 0, 0]], "relaxed_in": "r²SCAN+U (U = 1 eV on Ce and 1 eV on Cr)", "starting_structure": "a calculated one from the Alexandria database"}, "ground_state": {"method": "r²SCAN+U", "program": "dft", "energy_above_hull_meV_per_atom": 243, "magnetic_order": "antiferromagnetic"}, "notes_on_the_results": {"notes": ["In 10²¹ V/m², Vzz comes out as +0.08 (asymmetry 0.00) at Ce. That isn't given as a value, since the f shell may be partly filled, and this calculation can't be relied on for which of its orbitals are filled.", "Among the atoms of O, Vzz lies along 3 different directions.", "By Löwdin's projections, O's p orbital along the axis of Vzz holds 1.64 electrons, and the two across it 1.64 each on average. These counts move charge from anions to cations, so they compare only between sites with like neighbours, and to about 0.03 electron. In our tests an imbalance of under 0.2 electron followed the gradient poorly.", "At Cr and Ac, a coarser mesh of k-points may change the gradient by up to a quarter, or by 0.04 × 10²¹ V/m² where it is small.", "At Cr the asymmetry comes out as 0.00, and 53Cr's coupling and highest NQR line as 0.039 and 0.02 MHz. Only Vzz is given as a value, and it shows only that the gradient is near zero, since in a metal so small a one may be mostly the k-mesh's noise.", "At Ac the asymmetry comes out as 0.00. Only Vzz is given as a value, and it shows only that the gradient is near zero, since in a metal so small a one may be mostly the k-mesh's noise.", "The remaining notes are on the crystal's structure and ground state.", "The electrons with a U may settle in several states, and this is the lowest that a search found in this cell.", "The crystal comes out as a metal with its U, which suits insulators: a U favours moments, and an order of charges or orbitals that would open a gap can be missed."]}, "run_times": {"this_property": ["r²SCAN+U single point with electric field gradients, 2 runs (20 atoms, spin-polarised): 70 s (294 k-points) and 2.3 min (640 k-points) on 16 vCPUs (Intel Xeon).", "r²SCAN+U single point (20 atoms, 432 k-points, spin-polarised): 93 s on 16 vCPUs (Intel Xeon).", "Together these used 81 vCPU-minutes."]}}